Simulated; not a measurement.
{"formula": "SrGe(BO3)2", "space_group": "R-3", "property": "orbital make-up of the electronic states", "method": {"name": "r²SCAN, with Löwdin's projections of the states", "program": "our DFT code", "known_error": "In our tests on 61 crystals, our DFT code and VASP agreed within 0.05 eV on a centre and 1 point on a share nine times in ten, but another choice of orbitals often changes a share by 10 to 60% of itself, and typically moves a centre by 0.1 eV, or by 0.3 for an early metal's d and 0.7 for a metal's p."}, "notes": ["Our DFT code projects the states on free atoms' orbitals, made orthogonal by Löwdin's method, and our own script averages over energy, so counts and shares are approximate.", "A shell's centre is the mean energy of the middle 80% of its filled states, over all its element's atoms, and its marks are the means around their 10% and 90% points. Its count includes its share of the bonds, so a formally empty shell has one too.", "What a shell has below the lowest energy that is counted, as in the 2s bands of N, O and F, is left out, so its count can be short.", "Energies are from the valence-band top, and states are counted down to −12 eV, or −17 for Ge 4s. A shell may have gaps between its marks, so its centre is a mean and needn't be a level. Weight in a distant band can pull a mark far out, and the centre too.", "The shares of the highest filled and the lowest empty state are means over any states that are degenerate with them. Those within 0.3 eV can differ, since a flatter band nearby can outweigh that state.", "The rest of the states lies in shells that aren't named, such as most elements' outer s, or in no orbital, as between the atoms. Most metals' empty p shells aren't projected on, so their neighbours' counts and shares take in part of that weight.", "The empty d shell of Sr is projected on for the shares, and not for the counts.", "The d shell of Sr is wide enough to take in part of the neighbours' states, so its weight in the filled states can be too high.", "The remaining notes are on the crystal's structure and ground state.", "The gap in r²SCAN is typically 20 to 30% too narrow, by our tests."], "values": {"filled_shells": {"Ge 4s": {"electrons_per_atom": 0.6, "centre_eV": -8.38, "lower_mark_eV": -9.1, "upper_mark_eV": -4.7}, "Ge 4p": {"electrons_per_atom": 1.0, "centre_eV": -5.35, "lower_mark_eV": -6.8, "upper_mark_eV": -2.1}, "B 2p": {"electrons_per_atom": 1.0, "centre_eV": -4.21, "lower_mark_eV": -6.4, "upper_mark_eV": -1.9}, "O 2p": {"electrons_per_atom": 5.0, "centre_eV": -2.5, "lower_mark_eV": -6.3, "upper_mark_eV": -0.3}}, "shares_within_0.3_eV_of_the_valence_band_top_percent": {"O 2p": 96, "Sr 4d": 1, "B 2p": 1, "the rest": 2}, "shares_within_0.3_eV_of_the_conduction_band_bottom_percent": {"Ge 4s": 34, "B 2p": 21, "O 2p": 19, "Sr 4d": 2, "Ge 4p": 1, "the rest": 24}, "shares_of_the_highest_filled_state_percent": {"O 2p": 97, "the rest": 2}, "shares_of_the_lowest_empty_state_percent": {"Ge 4s": 37, "B 2p": 29, "O 2p": 19, "the rest": 15}}, "structure": {"cell": {"a": 4.781, "c": 16.403}, "sites": [["Sr", "3a", 0, 0, 0], ["Ge", "3b", 0, 0, 0.5], ["B", "6c", 0, 0, 0.2293], ["O", "18f", 0.02, 0.416, 0.9008]], "relaxed_in": "r²SCAN", "starting_structure": "a calculated one, made by putting other elements into a structure from the Materials Project or the Crystallography Open Database and relaxing it with the learned potential PET-OMat"}, "ground_state": {"method": "r²SCAN", "program": "our DFT code", "energy_above_hull_meV_per_atom": 14, "magnetic_order": "none"}, "run_times": {"this_property": ["Our DFT code, r²SCAN single point with density of states, 2 runs (10 atoms, 6×6×6 k-mesh, 14×14×14 k-mesh for the density of states): 17 to 20 s each on 16 vCPUs (AMD EPYC).", "Of these, the runs added for the analysis of the shells used 4.5 vCPU-minutes.", "Of these, the runs added for the analysis of the band edges used 5.3 vCPU-minutes."]}}